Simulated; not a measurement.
{"formula": "MgCuP", "space_group": "Pnma", "property": "point defect", "of": {"defect": "Li on Mg's site"}, "method": {"name": "r²SCAN supercell at one k-point, searched from several starting structures in PBEsol, corrected for its size, and set against HSE06's band edges", "program": "VASP 6.6.1, with our DFT code for the band edges and the permittivity, and pydefect 0.10.1 for the correction", "known_error": "Twenty-four acceptors' levels were 0.26 eV from measured ones on average, and mostly too deep; formation energies were 0.5 eV off for Schottky and Frenkel pairs, nearly all in halides, and a like calculation of neutral oxygen vacancies was 0.8 eV off."}, "notes": ["Charges from +1 to −1 were calculated, in a supercell of 48 atoms whose images lie 9.6 Å apart. There, at one mean-value k-point, away from Γ, VASP relaxed six defect structures with PBEsol, and then, with r²SCAN, the best at each charge that the defect held. A relaxation stops, often at its first step in the second functional, once it is predicted to gain under 4 meV more in the first or 8 meV in the second, and that gain is counted. One that runs out of steps may have up to 50 meV left. The size correction (after Kumagai and Oba) uses a static permittivity of 20 to 23 by axis.", "Aligned by the mean electrostatic potential, HSE06's valence-band top lies 0.41 eV below r²SCAN's, and its conduction-band bottom 0.12 eV below r²SCAN's, whose gap is 0.21 eV with the supercell's settings. Unless it is said below, a deep level stays put while those edges move, so its depth changes by that edge's shift.", "Only the nearest neighbours are listed, so longer bonds may be left out."], "caution": "The crystal's structure or ground state is in some doubt; see the notes after the results.", "structure": {"cell": {"a": 6.494, "b": 3.824, "c": 7.089}, "sites": [["Mg", "4c", 0.0311, 0.25, 0.1802], ["Cu", "4c", 0.1253, 0.25, 0.5615], ["P", "4c", 0.2537, 0.25, 0.8785]], "relaxed_in": "r²SCAN", "starting_structure": "a calculated one from the Materials Project"}, "values": {"host_band_gap_eV": 0.49, "stable_charges": [0, -1], "transition_levels": [{"charges": "0/-1", "above_valence_band_eV": 0.01, "below_conduction_band_eV": 0.48, "kind": "shallow acceptor"}], "formation_energy_with_fermi_level_at_valence_band_top_eV": {"0": 0.1, "-1": 0.11}, "formation_energy_with_fermi_level_in_mid_gap_eV": -0.14, "growth_for_these_energies": {"favours_the_defect": "most", "chemical_potentials_from_elements_at_0_K_eV": {"Li": -1.19, "Mg": -1.16}, "in_equilibrium_with": ["solid LiCu₄P₂ (structure by analogy)", "solid LiCu₂P₂ from the Materials Project", "solid LiMgP from the Materials Project"]}}, "ground_state": {"method": "r²SCAN", "program": "our DFT code", "energy_above_hull_meV_per_atom": 0, "magnetic_order": "none"}, "notes_on_the_results": {"notes": ["The level (0/−1) is shallow: no deeper state of its hole was found by a search that began in PBEsol, and a hydrogen-like model with a calculated band mass of 0.4 free-electron masses binds it by roughly 0.012 eV.", "At a charge of −1, it has 5 P at 2.57 to 2.76 Å and 6 Cu at 2.73 to 3.12 Å, where Mg had 5 P at 2.58 to 2.75 Å and 6 Cu at 2.77 to 3.14 Å.", "With the Fermi level less than 0.39 eV below the conduction-band bottom its energy is below zero, so it would form until it had pushed the Fermi level back.", "The remaining notes are on the crystal's structure and ground state.", "In r²SCAN, a gap as narrow as this crystal's is often half the real one, or less."]}, "run_times": {"this_property": ["Our DFT code, r²SCAN single point (12 atoms, 54 k-points): 8 s on 4 vCPUs (AMD EPYC).", "Our DFT code, HSE06 single point with band energies (12 atoms, 108 k-points, bands at 3 k-points): 89 s on 16 vCPUs (AMD EPYC).", "Our DFT code, r²SCAN single point with band energies (12 atoms, 108 k-points, bands at 4 k-points): 9 s on 4 vCPUs (AMD EPYC).", "Our DFT code, r²SCAN DFPT Γ-point phonons, permittivity and Born charges with their ground state (12 atoms, 128 k-points, 432-point k-mesh for the density and further k-points of its own for the field's response): 1.9 min on 16 vCPUs (AMD EPYC).", "pydefect, finite-size charge corrections, 5 runs: 2 to 3 s each on 4 vCPUs, summing to 12 s.", "Its runs, timed or not, include those on the perfect crystal, and any on an element, but not those behind its hull of competing phases."]}}